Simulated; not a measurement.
{"formula": "HgIn2Se4", "space_group": "I-4", "property": "relaxed structure and ground state", "method": {"name": "PBE", "program": "dft", "in_general": "The crystal is relaxed with density functional theory in a plane-wave PAW code, using PBE, a GGA functional, with spin. DFT starts from a learned potential's guess (PET-MAD or PET-OMat) where that lies near the starting structure, and from the starting structure too where the guess goes far. A few collinear magnetic orders are tried wherever a moment survives, and the relaxation keeps the starting symmetry unless such an order lowers it. All this is at 0 K, for perfectly ordered crystals, without zero-point energy, spin–orbit coupling, a Hubbard U or long-range dispersion forces."}, "values": {"volume_Å3_per_atom": 30.48, "density_g_per_cm3": 5.81, "formation_energy_eV_per_atom": -0.465, "band_gap_eV": 0.63, "least_direct_gap_eV": 0.63, "magnetic_order": "none"}, "structure": {"cell": {"a": 6.013, "c": 11.803}, "sites": [["Hg", "2a", 0, 0, 0], ["In", "2b", 0, 0, 0.5], ["In", "2c", 0, 0.5, 0.25], ["Se", "8g", 0.226, 0.2629, 0.6372]], "relaxed_in": "PBE", "starting_structure": "a measured one from the Crystallography Open Database", "before_relaxation": {"space_group": "I-4", "cell": {"a": 5.764, "c": 11.8}, "sites": [["Hg", "2a", 0, 0, 0], ["In", "2b", 0, 0, 0.5], ["In", "2c", 0, 0.5, 0.25], ["Se", "8g", 0.23, 0.27, 0.637]]}}, "measured": ["Measured at an unlisted temperature: a = 5.764 Å and c = 11.800 Å (Hahn et al., Zeitschrift für anorganische und allgemeine Chemie 279, 241, 1955; COD 1537377). The relaxed volume is 8.8% larger. In the measured cell, the relaxed fractional coordinates put every atom within 0.05 Å of its measured place."], "notes_on_the_results": {"notes": ["Relaxed HgIn₂Se₄: space group I-4, 7 atoms in the primitive cell, 30.48 Å³ per atom, 5.81 g/cm³", "Neighbours: Hg has 4 Se at 2.72 Å [HgSe₄ tetrahedron]. In1 has 4 Se at 2.64 Å [InSe₄ tetrahedron, angles 104 to 112°]. In2 has 4 Se at 2.64 Å [InSe₄ tetrahedron, angles 105 to 120°]. Se has 2 In at 2.64 Å and 1 Hg at 2.72 Å.", "Formation energy: −0.465 eV per atom, from bcc Hg (space group Im-3m; PBE puts this form 12 meV per atom lower than α-Hg), tetragonal In (space group I4/mmm) and trigonal Se (space group P3_121).", "Magnetism: no moments survive from a start with parallel spins.", "Band gap (PBE): 0.63 eV, direct, at Γ."]}, "run_times": {"this_calculation": ["PBE single point, 3 runs (7 atoms): from 11 s (6×6×6 k-mesh) to 14 s (200 k-points) on 4 vCPUs (Intel Xeon), summing to 39 s.", "PBE relaxation (7 atoms, 5×5×5 k-mesh, 6 steps): 16 s on 4 vCPUs (Intel Xeon).", "PBE single point with band energies, 2 runs (7 atoms, 5×5×5 k-mesh): 10 s (bands at 3 k-points) and 20 s (bands at 97 k-points) on 4 vCPUs (Intel Xeon).", "Together these used 5.7 vCPU-minutes."]}}